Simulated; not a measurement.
{"formula": "La2O3", "space_group": "P-3m1", "property": "point defect", "of": {"defect": "Cl on O's site", "site": ["O", "1a", 0, 0, 0]}, "method": {"name": "r²SCAN supercell at one k-point, searched from several starting structures in PBEsol, corrected for its size, and set against HSE06's band edges, with the energies of the states that are stable or nearly so from a larger supercell of 120 atoms", "program": "VASP 6.6.1, with our DFT code for the band edges and the permittivity, and pydefect 0.10.1 for the correction", "known_error": "Twenty donors' levels were 0.15 eV from measured ones on average, but the seven deeper than 0.1 eV were 0.4 off and the worst 1.4; formation energies were 0.5 eV off for Schottky and Frenkel pairs, nearly all in halides, and a like calculation of neutral oxygen vacancies was 0.8 eV off; those tests had no larger supercell."}, "notes": ["Only the nearest neighbours are listed, so longer bonds may be left out. An element's sites are numbered in the order in which the structure lists them. HSE06 often makes so wide a gap too narrow, by a few tenths of an eV or, in the widest, by over 2 eV, so levels may lie further from one edge or both than is given, and one just inside the true gap may be missed. The edges' error also passes into the formation energies of charged states, and of those with a shallow or localised carrier.", "The remaining notes are on the crystal's structure and ground state.", "The gap in r²SCAN is typically 20 to 30% too narrow, by our tests."], "caution": "Some of these results are doubtful; see the notes after them.", "structure": {"cell": {"a": 3.935, "c": 6.126}, "sites": [["La", "2d", "1/3", "2/3", 0.2461], ["O", "1a", 0, 0, 0], ["O", "2d", "1/3", "2/3", 0.6461]], "relaxed_in": "r²SCAN", "starting_structure": "a calculated one from the Materials Project"}, "values": {"host_band_gap_eV": 5.29, "stable_charges": [1, 0], "further_charges_may_be_stable": true, "transition_levels": [{"charges": "+1/0", "above_valence_band_eV": null, "below_conduction_band_eV": null}], "formation_energy_with_fermi_level_at_valence_band_top_eV": {"+1": -3.12, "0": null}, "formation_energy_with_fermi_level_in_mid_gap_eV": -0.48, "growth_for_these_energies": {"favours_the_defect": "most", "chemical_potentials_from_elements_at_0_K_eV": {"Cl": -4.39, "O": -6.14}, "in_equilibrium_with": ["elemental La", "solid LaOCl from the Materials Project"]}}, "ground_state": {"method": "r²SCAN", "program": "our DFT code", "energy_above_hull_meV_per_atom": 0, "magnetic_order": "none"}, "notes_on_the_results": {"notes": ["Charges from +1 to −1 were calculated, in a supercell of 60 atoms whose images lie 10.0 Å apart. There, at one mean-value k-point, away from Γ, VASP relaxed 16 defect structures with PBEsol, and then, with r²SCAN, the best at each charge that the defect held. A relaxation stops, often at its first step in the second functional, once it is predicted to gain under 4 meV more in the first or 8 meV in the second, and that gain is counted. One that runs out of steps may have up to 50 meV left. The size correction (after Kumagai and Oba) uses a static permittivity of 26 to 27 by axis. Each of two sites of O had its own search through the charges. The numbers here are for the site O1, on which the defect costs least in PBEsol at a charge of +1.", "Aligned by the mean electrostatic potential, HSE06's valence-band top lies 0.69 eV below r²SCAN's, and its conduction-band bottom 0.36 eV above r²SCAN's, whose gap is 4.24 eV with the supercell's settings. Unless it is said below, a deep level stays put while those edges move, so its depth changes by that edge's shift.", "With r²SCAN, VASP also relaxed the states that are stable or nearly so in a larger supercell, of 120 atoms whose images lie 13.6 Å apart, and corrected them likewise. That changed their energies by +0.08 eV at +1. The results include those changes, while the structures and any other state's energy are the first cell's. Counting from the valence-band top, the first cell alone gave (+1/0) not settled.", "The level (+1/0) isn't settled: at a charge of 0, the search for a trapped electron found only one that has at most a quarter of its orbital on any one atom, and whose depth this method can't give. It isn't known whether the defect can turn negative.", "At a charge of +1, it has 6 La at 2.90 Å and 6 O at 3.12 Å, where O had 6 La at 2.73 Å and 6 O at 3.14 Å.", "Much of the conduction-band bottom lies on La, whose 4f levels r²SCAN misplaces, so the defect's levels are less sure than usual. At a charge of −1 the extra electrons spread widely from each of the search's usual starting structures that settled in PBEsol, whose conduction band lies too low. So four distorted starting structures were relaxed again at a k-point where that band lies 0.05 eV higher. None gave a settled structure with those electrons localised in the gap. A DX centre isn't ruled out.", "The levels on the other site are only for information, and are from r²SCAN's energies in the first supercell, counted from HSE06's valence-band top. On O2 it costs 1.46 eV more in mid-gap, and has (+1/−1) unsettled at 4.70 eV. So a lower state on another site may have been missed.", "These further numbers aren't settled. A state at a charge of 0 isn't counted, since a carrier might trap itself more deeply. If it is counted, then by r²SCAN's own states, at +1, 0 and −1, (+1/0) lies 0.61 eV below the conduction-band bottom. At a charge of 0 the search for a trapped electron found one that is bound by 0.53 eV, but only 15% of it lies on its leading atom. The distortion that traps the electron costs 0.85 eV, so that its light would peak at 3.91 eV.", "These numbers aren't settled, and are only for information. With the Fermi level at the valence-band top, the formation energy came out at 2.14 eV or less at a charge of 0. A bound isn't a run's energy, but that of the next charge with a weakly bound carrier added.", "Cl₂ and O₂ are taken as no richer than at 1000 K and 1 bar, and all else is at 0 K. With the Fermi level less than 3.12 eV above the valence-band top its energy is below zero, so it would form until it had pushed the Fermi level back."]}, "run_times": {"this_property": ["Our DFT code, r²SCAN single point (5 atoms, 144 k-points): 5 s on 4 vCPUs (AMD EPYC).", "Our DFT code, HSE06 single point with band energies (5 atoms, 75 k-points, bands at 7 k-points): 27 s on 16 vCPUs (AMD EPYC).", "Our DFT code, r²SCAN single point with band energies (5 atoms, 288 k-points, bands at 4 k-points): 5 s on 4 vCPUs (AMD EPYC).", "Our DFT code, r²SCAN DFPT Γ-point phonons, permittivity and Born charges with their ground state (5 atoms, 144 k-points, further k-points of its own for the field's response): 17 s on 4 vCPUs (AMD EPYC).", "pydefect, finite-size charge corrections, 24 runs: 2 to 3 s each on 4 vCPUs, summing to 53 s.", "Its runs, timed or not, include those on the perfect crystal, and any on an element, but not those behind its hull of competing phases."]}}